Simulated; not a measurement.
{"formula": "SrHg2Sn2", "space_group": "C2/m", "property": "Seebeck coefficient against doping and temperature", "of": {"carriers": "electrons"}, "method": {"name": "Boltzmann equation at a constant relaxation time, on HSE06's bands with spin–orbit coupling, as our own script fitted them to its levels and r²SCAN's", "program": "The DFT code and BoltzTraP2 26.3.1", "known_error": "In our tests on five undoped semimetals at 300 K, it had the wrong sign in two, and missed the measured coefficients by 8 to 79 μV/K, while it gave another, Fe₂VAl, a false gap of about 1 eV. In later tests with the DFT code on ScAs and WSi₂, whose bands overlap by over 1 eV, it had the right signs, and missed their small coefficients by up to 7 μV/K. Our only test on a doped crystal whose bands overlap by over 0.1 eV in r²SCAN was Cu₃SbSe₄, which is really a semiconductor, and there it missed measured coefficients by up to 370 μV/K."}, "notes": ["Each mass is that of one parabolic band with as many electrons and the same conductivity or Seebeck coefficient. Those are of the electrons alone, and count the undoped crystal's own among them.", "The values without an axis are for grains of all orientations side by side. In so low a symmetry the axes are the conductivity's principal ones, which are found anew at each doping and temperature.", "While one sign of carrier conducts, the coefficient depends on how the relaxation time changes with energy, and not on its length. The second set of values has scattering in proportion to the density of states, which in doped crystals missed measurements by more, nearly always falling short, and sometimes had the wrong sign. Among undoped semimetals it had the measured sign in CoSi, NbP, NbAs, TaAs and ScAs, but on r²SCAN's bands not in Fe₂VAl.", "Doping only moves the Fermi level in the static crystal's bands, which is crude at 10²¹ per cm³. Phonon drag and polarons are left out, and whether the crystal can be so doped or so heated isn't calculated."], "caution": "Some of these results are doubtful; see the notes after them.", "structure": {"cell": {"a": 12.843, "b": 4.949, "c": 10.102, "beta": 118.07}, "sites": [["Sr", "4i", 0.1753, 0, 0.2154], ["Hg", "4i", 0.1554, 0, 0.8563], ["Hg", "4i", 0.3909, 0, 0.5923], ["Sn", "4i", 0.1253, 0, 0.5565], ["Sn", "4i", 0.4381, 0, 0.0901]], "relaxed_in": "r²SCAN", "starting_structure": "a calculated one from the Materials Project"}, "values": {"seebeck_coefficient_microvolt_per_K": null}, "ground_state": {"method": "r²SCAN", "program": "dft", "energy_above_hull_meV_per_atom": 0, "magnetic_order": "none"}, "notes_on_the_results": {"notes": ["The fit to HSE06's levels misses by more than our check allows. So the figures are only a guide, and aren't counted as this crystal's values.", "The bands are r²SCAN's, corrected by a fit to HSE06's own levels at 65 k-points. Near the edges the fit misses a point that is left out of it by about 38 meV, on average.", "The bands have an overlap of 0.84 eV, against an overlap of 0.77 eV in r²SCAN with spin–orbit coupling. A narrow gap or an overlap can change much with the method, and these results with it. HSE06 was made self-consistent on a thin k-mesh, which can widen a narrow gap by about 0.05 eV.", "Within 0.3 eV of their bottom, the conduction bands have minima at the zone-boundary point k = (0.5, 0.5, −0.5) (2 valleys) and at a point near k = (0.18, 0.06, 0.23) (4 valleys, 0.19 eV higher). Here k is in the reciprocal axes of the conventional cell. Valleys with a barrier of under 15 meV between them count as one.", "BoltzTraP2 interpolated the bands from 832 k-points that symmetry leaves distinct, and misses further points in and around the overlap by about 10 meV.", "If the real crystal has a gap, even HSE06 may leave it too narrow or closed, since the structure was relaxed without one, which can move the bonds that set it.", "The undoped crystal's own electrons and holes change the coefficient by 10 μV/K or more up to 10²¹ per cm³ at 300 K, up to 10²¹ at 600 K and up to 10²¹ at 900 K, and the second set's often at heavier doping and lower temperature too. Those values hang on the overlap, and on giving electrons and holes the same relaxation time.", "The undoped values hang on the overlap, and the coefficient above all on the assumption that electrons and holes have the same relaxation time. At 600 and 900 K the two sets disagree even in its sign, so the bands alone don't settle it.", "The highest power factor is sought among the dopings of 10¹⁷ to 10²¹ per cm³ that give the coefficient the carriers' own sign, and leave the Fermi level within 0.5 eV of the overlap. At 300, 600 and 900 K it is still rising at one of those limits. At 300, 600 and 900 K its coefficient is under 100 μV/K in size, so the carriers' own conduction of heat would leave a poor thermoelectric.", "The remaining notes are on the crystal's structure and ground state.", "Learned potentials relaxed some other structures of this formula and put them higher, and DFT didn't calculate them, so one may still be lower."]}, "run_times": {"this_property": ["r²SCAN+SOC single point with band energies, 14 runs (10 atoms, 200 k-points): from 27 s (bands at 11 k-points) to 74 s (bands at 43 k-points) on 16 vCPUs, summing to 12 min.", "Gaussian-process model of a hybrid's correction to the bands, 5 runs: 2 s each on 4 vCPUs (Intel Xeon), summing to 10 s.", "HSE06+SOC single point with band energies, 8 runs (10 atoms, 24 k-points, light settings): from 55 s (bands at 9 k-points) to 1.7 min (bands at 6 k-points) on 32 vCPUs, summing to 10 min.", "BoltzTraP2, band interpolation and Boltzmann transport (10 atoms, 11 bands, 832 irreducible k-points): 25 s on 4 vCPUs (Intel Xeon).", "BoltzTraP2, band interpolation and search for valleys (10 atoms, 11 bands, 832 irreducible k-points): 21 s on 4 vCPUs (Intel Xeon).", "Together these used 8.6 vCPU-hours."]}}